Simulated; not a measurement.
{"formula": "Ta2IrPd6", "space_group": "C2/m", "property": "Mössbauer parameters", "of": {"nucleus": "193Ir"}, "method": {"name": "r²SCAN", "program": "dft", "known_error": "These runs use's own PAW data, which differ from the ground state's."}, "notes": ["Spin–orbit coupling is left out, which can move the gradients at and beside Ta and Ir. In our tests it moved some heavy elements' by next to nothing, and Bi's in Bi₂Se₃ by over half."], "values": {"sites": {"Ir": {"isomer_shift_mm_per_s": 0.8, "quadrupole_splitting_mm_per_s": -2.68, "Vzz_1e21_V_per_m2": -17.0, "asymmetry": 0.37, "Vzz_axis": "along a"}}}, "structure": {"cell": {"a": 11.979, "b": 3.851, "c": 6.278, "beta": 108.51}, "sites": [["Ta", "4i", 0.4412, 0, 0.686], ["Ir", "2a", 0, 0, 0], ["Pd", "4i", 0.1044, 0, 0.6631], ["Pd", "4i", 0.2199, 0, 0.3376], ["Pd", "4i", 0.3345, 0, 0.9998]], "relaxed_in": "r²SCAN", "starting_structure": "a calculated one from the Alexandria database"}, "ground_state": {"method": "r²SCAN", "program": "dft", "energy_above_hull_meV_per_atom": 82, "magnetic_order": "none"}, "notes_on_the_results": {"notes": ["The parameters are for atoms at rest. Velocities are for the γ ray of 73 keV. The splitting has the sign of eQVzz, for the ground level's tabulated quadrupole moment Q of +751 mb (Stone, IAEA, INDC(NDS)-0833, 2021).", "By Löwdin's projections in the DFT code, Ir's d orbitals hold 8.03 electrons, and dxy + dx²−y² − (dxz + dyz)/2 − dz² is −0.09, with z along the axis of Vzz. These counts move charge from anions to cations, so they compare only between sites with like neighbours, and to about 0.03 electron. A positive imbalance makes Vzz more positive, but uneven p orbitals, which aren't counted, often outweigh it.", "The isomer shift is against Ir metal, from the density at the nucleus by a straight line that is fitted to the measured shifts of 7 sites. So few sites make the known error itself unsure, and five of them are complex ions, which we calculated in salts of our own choice."]}, "run_times": {"this_property": ["r²SCAN single point with electric field gradients (9 atoms, 3,087 k-points): 2.0 min on 16 vCPUs (Intel Xeon).", "r²SCAN single point with electric field gradients on a coarser k-mesh as a check (9 atoms, 1,470 k-points): 3.1 min on 4 vCPUs (Intel Xeon).", "r²SCAN single point (9 atoms, 720 k-points): 13 s on 16 vCPUs (AMD EPYC).", "Together these used 47 vCPU-minutes."]}}